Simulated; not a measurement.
{"formula": "InP", "space_group": "F-43m", "property": "point defect", "of": {"defect": "interstitial Ti"}, "method": {"name": "r²SCAN+rVV10 supercell at one k-point, searched from several starting structures in PBEsol, corrected for its size, and set against HSE06's band edges, with the energies of the states that are stable or nearly so from a larger supercell of 128 atoms", "program": "VASP 6.6.1, with our DFT code for the band edges and the permittivity, and pydefect 0.10.1 for the correction", "known_error": "Twenty-nine levels of Ti to Cu, nearly all in tetrahedral semiconductors, were 0.2 eV from measured ones on average, but both in gaps of over 3.5 eV were 0.8 too high; formation energies were 0.5 eV off for Schottky and Frenkel pairs, nearly all in halides, and a like calculation of neutral oxygen vacancies was 0.8 eV off; those tests had no larger supercell."}, "notes": ["Charges from +4 to −2 were calculated, in a supercell of 54 atoms whose images lie 12.5 Å apart. There, at one mean-value k-point, away from Γ, VASP relaxed 26 defect structures with PBEsol, and then, with r²SCAN+rVV10, the best at each charge that the defect held. A relaxation stops, often at its first step in the second functional, once it is predicted to gain under 4 meV more in the first or 8 meV in the second, and that gain is counted. One that runs out of steps may have up to 50 meV left. The size correction (after Kumagai and Oba) uses a static permittivity of 12.5."], "caution": "Some of these results are doubtful; see the notes after them.", "structure": {"cell": {"a": 5.886}, "sites": [["In", "4a", 0, 0, 0], ["P", "4c", 0.25, 0.25, 0.25]], "relaxed_in": "r²SCAN+rVV10", "starting_structure": "a measured one from the Crystallography Open Database"}, "values": {"host_band_gap_eV": 1.42, "stable_charges": [3, 2, 1, 0], "further_charges_may_be_stable": true, "transition_levels": [{"charges": "+3/+2", "above_valence_band_eV": 0.51, "below_conduction_band_eV": 0.91}, {"charges": "+2/+1", "above_valence_band_eV": 1.19, "below_conduction_band_eV": 0.23}, {"charges": "+1/0", "above_valence_band_eV": null, "below_conduction_band_eV": null}], "formation_energy_with_fermi_level_at_valence_band_top_eV": {"+3": 0.99, "+2": 1.5, "+1": 2.69, "0": null}, "formation_energy_with_fermi_level_in_mid_gap_eV": 2.91, "growth_for_these_energies": {"favours_the_defect": "most", "chemical_potentials_from_elements_at_0_K_eV": {"Ti": -1.96}, "in_equilibrium_with": ["elemental In", "solid TiP from the Materials Project"]}, "unpaired_electrons": {"+3": 1, "+2": 2, "+1": 3}, "capture_of_a_carrier": {"charge_before": 3, "captures": "electron", "zero_phonon_line_eV": 0.91, "relaxation_energy_eV": 0.18, "mean_phonon_energy_meV": 31, "huang_rhys_factor": 5.8, "classical_barrier_to_nonradiative_capture_eV": 0.73, "emission_peak_if_radiative_eV": 0.73, "emission_width_at_300_K_eV": 0.24}}, "ground_state": {"method": "r²SCAN+rVV10", "program": "our DFT code", "energy_above_hull_meV_per_atom": 0, "magnetic_order": "none"}, "notes_on_the_results": {"notes": ["Aligned by the mean electrostatic potential, HSE06's valence-band top lies 0.23 eV below r²SCAN+rVV10's, and its conduction-band bottom 0.12 eV above r²SCAN+rVV10's, whose gap is 1.06 eV with the supercell's settings. Unless it is said below, a deep level stays put while those edges move, so its depth changes by that edge's shift.", "With r²SCAN+rVV10, VASP also relaxed the states that are stable or nearly so in a larger supercell, of 128 atoms whose images lie 16.6 Å apart, and corrected them likewise. That changed their energies by −0.22 eV at +4, +0.05 eV at +3, +0.05 eV at +2 and +0.01 eV at +1. The results include those changes, while the structures, the relaxation that follows a capture and any other state's energy are the first cell's. Counting from the valence-band top, the first cell alone gave (+3/+2) at 0.50 eV; (+2/+1) at 1.23 eV; (+1/0) not settled. Not all of that is settled. A still larger cell might move (+4/+3) by up to as much again, either way.", "The level (+1/0) isn't given: a further electron may well be held like the one before it, but this method can't show how deeply. It isn't known whether the defect can turn negative. It isn't clear whether one of its orbitals shifts with a band edge from r²SCAN to HSE06, which leaves its level (+4/+3) unsettled.", "At a charge of +4, it has 4 P at 2.42 Å. At a charge of +3, with one unpaired electron and 77% of the atoms' spin on one Ti, it has 4 P at 2.46 Å. At a charge of +2, with two unpaired electrons and 79% of the atoms' spin on one Ti, it has 4 P at 2.46 to 2.56 Å. At a charge of +1, with three unpaired electrons and 80% of the atoms' spin on one Ti, it has 4 P at 2.48 to 2.58 Å.", "From its element at 0 K, whatever else that would form, it costs 1.96 eV less.", "At a charge of +3 the defect can capture an electron from the conduction-band bottom, which frees 0.91 eV. The atoms then move, by 2.0 amu^½ Å in mass-weighted distance, and give 0.18 eV to phonons, so the emission peaks at 0.73 eV. By the forces that set off that motion, the phonons' mean energy is 31 meV, and so the Huang–Rhys factor is 5.8. That makes the band 0.18 eV wide at half its height in the cold, and 0.24 eV at 300 K. The two states' parabolas cross 0.73 eV up, which is the classical barrier to capture without light. Any error in HSE06's gap passes into these energies. Stiff modes rule the phonons' mean energy, so the Huang–Rhys factor is a lower bound. This isn't the light of a transition within Ti's own d or f shells, which wasn't calculated. In our tests in GaN, this method's emission peaks were 0.15 to 0.9 eV too low.", "At a charge of −2 at least one starting structure didn't settle, or rearranged the whole cell, and is left out. Where Ti has a partly filled d or f shell, its levels are less sure, since r²SCAN misplaces such a shell.", "These further numbers aren't settled. By r²SCAN+rVV10's own states, at +4, +3, +2, +1, 0, −1 and −2, (+1/0) lies 0.50 eV inside the conduction band.", "The energy at a charge of +4 turns on whether one of its orbitals shifts with a band edge from r²SCAN to HSE06, so neither that nor its levels are settled. Whether a charge more positive than +3 is stable isn't known, since that turns on an energy that this method can't give.", "These numbers aren't settled, and are only for information. With the Fermi level at the valence-band top, the formation energy came out at 0.79 eV at a charge of +4 and 4.09 eV or less at 0. A bound isn't a run's energy, but that of the next charge with a weakly bound carrier added. Counted from the valence-band top, the runs put the level (+4/+3) at 0.20 eV.", "With the Fermi level at the valence-band top, the formation energy is 6.74 eV at a charge of −1 and 8.75 eV at −2. By these runs those charges are never stable, and in a larger cell the defect may not keep them.", "The size correction reaches 1.5 eV in the first supercell, so the energy at a charge of +3 is less sure. Each charge's spin was chosen at a k-point that splits degenerate levels, and in PBEsol unless another came close there, so a higher one may be the true one. Only its likeliest places were calculated, so a lower one may have been missed. Only the nearest neighbours are listed, so longer bonds may be left out.", "The functionals r²SCAN+rVV10 and HSE06 agree that this defect can turn positive (a donor level), but not on its charges: in r²SCAN+rVV10 it is stable at a charge of +3, +2, +1 and 0; in HSE06 at +4, +3, +2, +1 and 0. A level counts here however deep it is, and needn't dope the crystal. In r²SCAN+rVV10 a state at a disputed charge isn't counted, so that difference may not be real. Further charges may be stable in each. The defect has no settled list of charges in DD-RSH-CAM. Of the levels that can be compared, (+3/+2) differs most: r²SCAN+rVV10, HSE06 and DD-RSH-CAM put it 36%, 35% and 27% of the way up their gaps, and differ by 9% of the gap. Levels that aren't settled in r²SCAN+rVV10, HSE06 or DD-RSH-CAM are left out of this comparison, and the functionals may differ more on those. These results aren't independent: each hybrid starts from r²SCAN+rVV10's structures and spins and tries no other charge, and r²SCAN+rVV10 takes HSE06's band edges.", "Across a series of dopants between the atoms in this crystal, r²SCAN+rVV10, HSE06 and DD-RSH-CAM agree on the trend of the levels that all three give as values. Among 13 dopants, 31 pairs of those levels have the same charges and lie at least 5% of the gap apart in some functional, and all three put 31 of these pairs in the same order. That leaves out any level that one of them doesn't settle, on which they may agree less. On whether a dopant can turn positive, negative, both or neither anywhere in the gap, they agree for 12 of the 13 whose stable charges all three give.", "The remaining notes are on the crystal's structure and ground state.", "At its size, the gap in r²SCAN+rVV10 is typically 20 to 40% too narrow, by our tests, and can be under half the real one."]}, "run_times": {"this_property": ["Our DFT code, r²SCAN single point, 2 runs (2 atoms): 2 s (6×6×6 k-mesh) and 3 s (9×9×9 k-mesh) on 4 vCPUs (Intel Xeon).", "Our DFT code, r²SCAN single point with band energies, 3 runs (2 atoms): from 4 s (7×7×7 k-mesh, bands at 4 k-points) to 7 s (6×6×6 k-mesh, bands at 45 k-points) on 4 vCPUs, summing to 17 s.", "Our DFT code, HSE06 single point with band energies (2 atoms, 7×7×7 k-mesh, bands at 2 k-points): 11 s on 16 vCPUs (AMD EPYC).", "Our DFT code, r²SCAN DFPT Γ-point phonons, permittivity and Born charges with their ground state (2 atoms, 432 k-points, 2,000-point k-mesh for the density and further k-points of its own for the field's response): 14 s on 4 vCPUs (AMD EPYC).", "pydefect, finite-size charge corrections, 33 runs: 2 to 3 s each on 4 vCPUs (AMD EPYC), summing to 71 s.", "Its runs, timed or not, include those on the perfect crystal, and any on an element, but not those behind its hull of competing phases."]}}